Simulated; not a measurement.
{"formula": "La2GeRuO8", "space_group": "C2", "property": "electric field gradients and quadrupole couplings", "method": {"name": "r²SCAN", "program": "dft", "known_error": "In our tests on 74 crystals, none a known magnet or with a U, 83 quadrupole couplings lay typically 10% from the measured ones, but small ones can be far off, and in four salts with nearly degenerate d orbitals Fe's Mössbauer splittings were mostly 1.6 to 3 times too large."}, "notes": ["The gradients are for atoms at rest. Vzz is the tensor's principal value of largest size. A coupling is the size of eQVzz/h, for the isotope's tabulated quadrupole moment Q (Stone, IAEA, INDC(NDS)-0833, 2021). A site's number counts its element's sites in the structure's order.", "The gradients are those of the magnetic state, whose order, uneven filling of the orbitals or slight distortion can give a site a gradient or an asymmetry that the structure's symmetry forbids. Where it makes a site's atoms differ, the largest is given. An NQR line leaves out the hyperfine field of that order, which would split it.", "The remaining notes are on the crystal's structure and ground state.", "r²SCAN can choose the wrong magnetic order, or give one to a crystal that really has none."], "caution": "Some of these results are doubtful; see the notes after them.", "values": {"sites": {"La1": {"Vzz_1e21_V_per_m2": 17.2, "asymmetry": 0.88, "Vzz_axis": "at 78° to its shortest bond (to O)", "isotope": "139La", "quadrupole_coupling_size_MHz": 85.8, "highest_NQR_line_MHz": 16.9}, "La2": {"Vzz_1e21_V_per_m2": 6.76, "asymmetry": 0.05, "Vzz_axis": "at 58° to its shortest bond (to O)", "isotope": "139La", "quadrupole_coupling_size_MHz": 33.7, "highest_NQR_line_MHz": 7.22}, "Ge": {"Vzz_1e21_V_per_m2": -3.99, "asymmetry": 0.32, "isotope": "73Ge", "quadrupole_coupling_size_MHz": 18.9, "highest_NQR_line_MHz": 3.12}, "Ru": {"Vzz_1e21_V_per_m2": 13.7, "asymmetry": 0.46, "isotope": "101Ru", "quadrupole_coupling_size_MHz": 153, "highest_NQR_line_MHz": 44.1}, "O1": {"Vzz_1e21_V_per_m2": 8.85, "asymmetry": 0.34, "isotope": "17O", "quadrupole_coupling_size_MHz": 5.48, "highest_NQR_line_MHz": 1.61}, "O2": {"Vzz_1e21_V_per_m2": 9.36, "asymmetry": 0.33, "isotope": "17O", "quadrupole_coupling_size_MHz": 5.79, "highest_NQR_line_MHz": 1.7}, "O3": {"Vzz_1e21_V_per_m2": 7.96, "asymmetry": 0.8, "isotope": "17O", "quadrupole_coupling_size_MHz": 4.93, "highest_NQR_line_MHz": 1.35}, "O4": {"Vzz_1e21_V_per_m2": 9.9, "asymmetry": 0.25, "isotope": "17O", "quadrupole_coupling_size_MHz": 6.13, "highest_NQR_line_MHz": 1.82}}}, "structure": {"cell": {"a": 7.178, "b": 11.668, "c": 5.023, "beta": 130.2}, "sites": [["La", "2a", 0, 0, 0], ["La", "2b", 0, 0.2664, 0.5], ["Ge", "2a", 0, 0.5164, 0], ["Ru", "2b", 0, 0.7232, 0.5], ["O", "4c", 0.1292, 0.8288, 0.3973], ["O", "4c", 0.1495, 0.4295, 0.9036], ["O", "4c", 0.2043, 0.5989, 0.3915], ["O", "4c", 0.2347, 0.175, 0.0744]], "relaxed_in": "r²SCAN", "starting_structure": "a guess, made by putting other elements into another crystal's structure, and relaxing or resizing it with learned potentials"}, "ground_state": {"method": "r²SCAN", "program": "dft", "energy_above_hull_meV_per_atom": 20, "magnetic_order": "antiferromagnetic"}, "notes_on_the_results": {"notes": ["Where the asymmetry is near 1, Vzz's sign and axis say little.", "The remaining notes are on the crystal's structure and ground state.", "Without a U, the gap in r²SCAN of a compound with moments on an open d shell can be several times too narrow.", "The ground state leaves out spin–orbit coupling, which is strong on Ru, and can change or remove the moments, and with them the order and any gap."]}, "run_times": {"this_property": ["r²SCAN single point with electric field gradients (24 atoms, 128 k-points, spin-polarised): 34 s on 16 vCPUs (AMD EPYC)."]}}